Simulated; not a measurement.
{"formula": "Sc6AlAs2Se3", "space_group": "C2/m", "property": "relaxed structure and formation energy", "method": {"name": "r²SCAN", "program": "dft", "known_error": "On compounds other than oxides and halides in our tests, it missed measured formation enthalpies by 0.06 eV per atom and volumes by 1.6% on average. Its competing phases and elements may have used any of our builds. Put on one zero, their energies agreed within 0.13 meV per atom in nine of ten, but about one magnetic run in fifty ended in another state."}, "notes": ["A learned potential took the relaxation's first steps, and DFT finished it. No distortion of lower symmetry was looked for, except any that an order of spins or orbitals brings, so the crystal may be unstable against one.", "The hull is built from a list of measured and predicted phases of these elements, in the same method. Most of those were relaxed by a learned potential and then loosely by DFT, which in a few left the potential's cell as it was.", "In our tests the cohesive energies of 22 transition metals missed by 0.4 eV per atom on average, and a compound carries its elements' errors in proportion.", "The states at the Fermi level are averaged over about 0.1 eV.", "A label such as Sc1 counts that element's sites, in the structure's order.", "Our list of phases has no other structure of this formula, so none was compared."], "structure": {"cell": {"a": 17.07, "b": 3.821, "c": 7.907, "beta": 104.04}, "sites": [["Sc", "4i", 0.1658, 0, 0.0899], ["Sc", "4i", 0.1715, 0, 0.575], ["Sc", "4i", 0.4987, 0, 0.7459], ["Al", "2a", 0, 0, 0], ["As", "4i", 0.3337, 0, 0.6666], ["Se", "2c", 0, 0, 0.5], ["Se", "4i", 0.3319, 0, 0.1695]], "relaxed_in": "r²SCAN", "before_relaxation": {"source": "a calculated one from the Alexandria database", "space_group": "C2/m", "cell": {"a": 17.076, "b": 3.833, "c": 7.912, "beta": 104.06}, "sites": [["Sc", "4i", 0.1667, 0, 0.0894], ["Sc", "4i", 0.1715, 0, 0.5751], ["Sc", "4i", 0.499, 0, 0.7452], ["Al", "2a", 0, 0, 0], ["As", "4i", 0.3341, 0, 0.6676], ["Se", "2c", 0, 0, 0.5], ["Se", "4i", 0.3324, 0, 0.1693]]}}, "values": {"formation_energy_eV_per_atom": -1.486, "energy_above_hull_meV_per_atom": 78, "cohesive_energy_eV_per_atom": 4.91, "band_gap_eV": 0.0, "states_at_fermi_level_per_eV_per_atom": 0.3, "unenhanced_sommerfeld_coefficient_mJ_per_K2_per_mol_of_atoms": 0.71, "density_g_per_cm3": 4.54, "volume_Å3_per_atom": 20.85, "magnetic_order": "none", "dimensions_of_bonding": 3, "is_polar": false, "nearest_neighbours_Å": {"Sc–As": 2.69, "Sc–Se": 2.73, "Sc–Al": 2.75}, "neighbours": {"Sc1": "2 As at 2.71 Å, 1 Al at 2.75 Å and 3 Se (1 at 2.75 and 2 at 2.81 Å)", "Sc2": "3 As at 2.69 Å and 3 Se (2 at 2.79 and 1 at 2.84 Å) [ScAs₃Se₃ octahedron, angles 86 to 93°]", "Sc3": "3 Se (2 at 2.73 and 1 at 2.80 Å), 1 As at 2.73 Å and 2 Al at 2.77 Å [ScSe₃As, with angles of 89, 91 and 179°]", "Al": "6 Sc (2 at 2.75 and 4 at 2.77 Å) [octahedron]", "As": "6 Sc (3 at 2.69, 2 at 2.71 and 1 at 2.73 Å)", "Se1": "6 Sc (4 at 2.73 and 2 at 2.84 Å)", "Se2": "6 Sc at 2.75 to 2.81 Å"}, "shortest_distances_of_other_pairs_Å": {"Sc–Sc": 3.71, "Al–Al": 3.82}, "lowest_mixture_of_other_formulas": [{"formula": "Sc2AsSe", "space_group": "P6_3/mmc", "share_of_atoms": 0.667, "formation_energy_eV_per_atom": -1.767, "structure_is_from": "Alexandria"}, {"formula": "ScSe", "space_group": "P6_3/mmc", "share_of_atoms": 0.167, "formation_energy_eV_per_atom": -1.836, "structure_is_by_analogy": true}, {"formula": "ScAl", "space_group": "Pbam", "share_of_atoms": 0.167, "formation_energy_eV_per_atom": -0.479, "structure_is_from": "OQMD"}], "energy_above_that_mixture_meV_per_atom": 78}, "notes_on_the_results": {"notes": ["Through its 2 As and 3 Se, Sc1 shares edges with 8 Sc, and corners with 9 Sc (Sc–As/Se–Sc 89 to 179°). Through its 3 As and 3 Se, Sc2 shares edges with 12 Sc, and corners with 6 Sc (Sc–As/Se–Sc 178 to 180°). Through its 1 As and 3 Se, Sc3 shares edges with 5 Sc, and corners with 10 Sc (Sc–Se/As–Sc 89 to 180°). That count leaves out Al.", "The formation energy is relative to hcp Sc (ferromagnetic in r²SCAN, unlike the real metal; the moments lower that metal by about 40 meV per Sc atom), fcc Al, black As (not its usual form) and trigonal Se.", "The ScSe in the mixture lies 33 meV per atom below a measured form, which is in space group Fm-3m (COD 1537916).", "No lower state came from starting with parallel spins."]}, "run_times": {"relaxation_and_ground_state": ["The learned potential PET-MAD, first guess at the structure, which DFT may not use (12 atoms): 14 s on 4 vCPUs (Intel Xeon).", "r²SCAN single point, 2 runs (12 atoms): 13 s (135 k-points, light settings) and 16 s (36 k-points, spin-polarised) on 4 vCPUs (AMD EPYC).", "r²SCAN single point, 3 runs (12 atoms): from 7 s (135 k-points, spin-polarised, light settings) to 13 s (405 k-points) on 16 vCPUs (AMD EPYC), summing to 30 s.", "r²SCAN relaxation, 2 runs (12 atoms): 11 s (160 k-points, 5 steps) and 19 s (405 k-points, 4 steps) on 16 vCPUs (AMD EPYC).", "r²SCAN single point with band energies (12 atoms, 200 k-points, bands at 282 k-points): 19 s on 16 vCPUs (AMD EPYC).", "Together these used 24 vCPU-minutes."]}}